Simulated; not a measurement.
{"material": "amorphous SiO₂/largely crystalline HfO₂ with an oxide layer of 75% Ag and 25% B", "family": "dipole layers between amorphous silica and largely crystalline hafnia", "design": {"dopant": "B", "codopant": "Ag", "share": 75}, "added_cations_1e14_per_cm2": {"Ag": 5.44, "B": 1.81}, "method": "Learned potentials made this structure. NEP89 quenched the two films, and PET-MAD relaxed them, and then, with every mass set to 25 u, melted the middle of the stack at 5000 K, held it at 3200 K for 4.5 ps, cooled it to 1400 K in 9 ps and then to 100 K, and relaxed it. r²SCAN at 500 eV (PAW, Γ point, dipole correction) then relaxed it for up to 12 steps, towards 0.12 eV/Å. Atoms tagged 0 stayed where the potentials put them, and those tagged 2 moved as one body. The undoped stacks' and crystalline oxides' values were calculated beforehand in the DFT code, with the same PAW files. A threshold shift is the vacuum step of a blank, which is the same stack with a layer of HfO₂, less this stack's.", "check_against_measurements": "This method missed its check: for six elements, differences between mean shifts were 0.32 V off, where 0.25 was allowed and predicting no change gives 0.44. That supports a large change's direction, and not its size. The other quantities are unchecked. No measured shift was compared for Ag. No measured shift was compared for B.", "limits": "There is no silicon channel, gate metal or fixed charge, and the layer was put at the interface by hand. The potentials have no explicit long-range electrostatics. PET-MAD's energies favour large dipoles more than r²SCAN's do, so it probably exaggerates differences between layers. The slab's free faces can set its gap. The melt's height is fixed by an assumed volume for each oxide, which the added thickness mostly repeats.", "note": "This is one small glass. Its step scatters from glass to glass by 0.6 to 1.2 V, depending on the layer, so only the mean of many is a prediction. A state's shares are as the DFT code divides it among the atoms, and another division would give other shares.", "zero_of_the_shifts": "The blank only adds HfO₂ to HfO₂, which should shift nothing, yet its vacuum step lies 0.26 ± 0.05 V from that of the stack with no layer, for an unknown cause. So the zero of these shifts is unsure by about that much, and those from the blank were mostly more negative than the measured ones.", "threshold_shift_of_all_cells_V": {"mean": -0.777, "standard_error": 0.094, "cells": 124, "mean_from_the_stack_with_no_layer": -0.51}, "r2SCAN": {"vacuum_step_hafnia_less_silica_eV": -0.721, "slab_gap_eV": 2.853, "highest_filled_state_shares": {"O": 0.41, "Si": 0.01, "Hf": 0.01, "Ag": 0.56, "B": 0.0}, "lowest_empty_state_shares": {"O": 0.42, "Si": 0.04, "Hf": 0.06, "Ag": 0.47, "B": 0.02}, "threshold_shift_V": -0.887, "largest_force_left_eV_per_angstrom": 0.099, "dopants": {"Ag": {"effective_coordination_number": 3.32, "oxygen_bond_angstrom": 2.326, "share_of_its_oxygens_on_Si": 0.37, "share_of_its_oxygens_on_Hf": 0.79}, "B": {"effective_coordination_number": 2.99, "oxygen_bond_angstrom": 1.37, "share_of_its_oxygens_on_Si": 0.17, "share_of_its_oxygens_on_Hf": 0.83}}, "Si_O_Si_bridges": 43, "oxygens_on_one_Si": 10, "O_O_bonds": 0}, "structure_from_the_learned_potentials": {"cell_angstrom": [10.5, 10.5, 29.0], "elements": "O O O Si O Si O Si O O O Si Si O Si O Si O O Si O O O Si Si O O O Si Si O Si O Si O Si O Si O Si O O Si O Si O O O O Si O O O O O O O O O O Si O Si O Si O O O O O Si O Hf Hf O Hf O O O O O O Hf O Hf Hf O Hf O Hf O O O O O Hf Hf Hf O O Hf O Hf O O O O Hf Hf O O O Hf O O O Hf O O Hf O O O Hf O O O O O O Hf O Hf O O O Hf O O Hf O O Hf O O O Ag O B O Ag Ag Ag Ag B O O Ag", "tags": "11101001101000111110100100000011100101010110010010110101001111001000111022211212212212111122111211121212112121212212112221222121211121221212122111111111111111", "positions_angstrom": [[2.956, 5.581, 10.116], [4.132, 1.181, 14.898], [4.372, 0.648, 10.062], [3.048, 6.274, 8.714], [5.925, 8.96, 10.066], [3.704, 4.766, 6.249], [3.866, 1.414, 7.76], [2.816, 1.134, 13.929], [4.292, 5.114, 12.358], [5.513, 8.206, 5.634], [6.904, 5.262, 12.511], [8.765, 9.824, 6.567], [5.03, 0.634, 8.576], [2.208, 0.648, 5.81], [2.918, 1.055, 10.68], [8.909, 0.568, 12.35], [5.669, 7.59, 9.145], [10.33, 8.849, 12.575], [8.408, 1.693, 10.104], [8.962, 6.721, 6.758], [4.013, 8.384, 15.03], [8.94, 5.704, 8.038], [10.147, 10.12, 5.723], [2.604, 9.087, 15.357], [7.987, 1.631, 8.554], [7.657, 6.452, 5.788], [0.04, 3.918, 9.195], [5.44, 9.821, 7.685], [5.764, 9.775, 6.078], [8.961, 4.293, 8.834], [3.144, 1.192, 12.293], [6.598, 8.035, 11.258], [2.294, 2.445, 10.045], [3.611, 1.467, 6.159], [2.461, 5.691, 5.646], [5.55, 5.966, 12.995], [8.666, 0.412, 7.757], [9.048, 1.963, 11.546], [1.766, 6.825, 7.893], [0.846, 9.407, 9.504], [6.324, 6.992, 7.832], [8.007, 4.426, 10.121], [2.858, 5.434, 11.687], [6.371, 1.542, 8.626], [6.106, 6.777, 6.226], [9.888, 9.917, 10.131], [8.414, 3.063, 7.904], [5.112, 5.533, 5.823], [1.964, 10.296, 10.311], [1.471, 6.856, 6.284], [0.886, 7.904, 10.154], [7.986, 8.681, 11.658], [4.819, 0.511, 5.483], [2.348, 6.802, 12.348], [8.879, 8.308, 7.163], [2.236, 10.087, 14.096], [3.632, 4.993, 7.87], [3.628, 3.132, 5.837], [2.682, 10.022, 16.703], [0.109, 2.313, 11.348], [9.301, 9.659, 11.644], [5.66, 7.598, 12.532], [1.202, 9.896, 6.229], [1.726, 8.403, 5.749], [8.184, 4.719, 11.708], [1.096, 9.805, 7.833], [4.09, 7.516, 8.913], [7.354, 10.024, 5.75], [8.418, 3.221, 12.346], [1.553, 4.4, 11.651], [0.989, 3.332, 10.466], [10.402, 6.494, 6.016], [4.079, 9.396, 23.083], [9.336, 9.392, 23.096], [5.226, 0.643, 23.517], [2.328, 9.262, 18.663], [1.028, 4.537, 19.778], [0.3, 2.391, 21.699], [10.377, 6.551, 16.444], [5.551, 5.895, 21.698], [5.222, 4.146, 23.513], [6.268, 1.628, 17.557], [4.075, 5.893, 23.083], [8.082, 2.392, 21.512], [4.532, 0.869, 16.876], [1.417, 0.643, 21.981], [5.661, 6.362, 17.252], [9.014, 7.736, 17.51], [1.506, 2.528, 17.77], [9.566, 5.591, 19.889], [0.302, 9.393, 21.7], [8.077, 5.895, 21.512], [1.11, 0.448, 19.818], [9.154, 3.678, 19.674], [1.675, 2.188, 14.338], [1.412, 7.642, 21.977], [5.792, 7.721, 15.897], [6.069, 9.542, 18.972], [6.245, 7.683, 19.848], [2.786, 0.648, 23.456], [0.377, 7.068, 12.044], [10.479, 7.638, 23.511], [2.591, 5.976, 19.081], [5.221, 7.644, 23.514], [6.457, 6.704, 10.305], [6.644, 3.967, 19.774], [8.04, 0.644, 23.474], [6.117, 5.818, 19.05], [4.076, 2.393, 23.085], [1.387, 8.035, 15.432], [2.825, 5.89, 21.494], [8.052, 9.308, 18.466], [1.413, 4.141, 21.978], [2.831, 9.404, 21.496], [5.638, 9.464, 16.989], [5.557, 9.396, 21.704], [7.591, 2.269, 18.96], [7.768, 7.88, 15.993], [2.782, 4.145, 23.452], [9.334, 2.389, 23.095], [0.297, 5.89, 21.695], [9.528, 7.576, 19.723], [8.036, 7.644, 23.469], [6.667, 4.144, 21.995], [10.479, 4.14, 23.513], [9.15, 1.027, 19.554], [2.829, 2.391, 21.495], [4.09, 10.391, 18.823], [2.783, 7.645, 23.446], [6.598, 0.71, 19.938], [9.767, 9.637, 19.706], [5.439, 6.067, 14.576], [9.331, 5.89, 23.094], [9.281, 2.468, 17.527], [8.036, 4.143, 23.469], [8.086, 9.401, 21.513], [0.155, 2.377, 19.195], [10.483, 0.64, 23.516], [1.626, 7.655, 19.934], [6.671, 0.645, 21.998], [3.165, 7.586, 18.023], [5.556, 2.394, 21.705], [6.666, 7.644, 21.995], [3.778, 2.726, 17.304], [0.382, 6.319, 14.108], [0.219, 9.117, 18.013], [9.758, 4.458, 16.749], [4.291, 5.15, 19.369], [2.565, 3.329, 17.47], [9.404, 5.764, 11.807], [3.514, 8.85, 12.451], [0.038, 1.913, 15.768], [3.765, 5.3, 15.789], [0.989, 4.222, 14.259], [0.566, 6.953, 15.307], [2.397, 4.709, 17.367], [8.233, 5.965, 18.336], [4.3, 2.556, 19.606]]}, "structure_after_r2SCAN": {"cell_angstrom": [10.5, 10.5, 29.0], "elements": "O O O Si O Si O Si O O O Si Si O Si O Si O O Si O O O Si Si O O O Si Si O Si O Si O Si O Si O Si O O Si O Si O O O O Si O O O O O O O O O O Si O Si O Si O O O O O Si O Hf Hf O Hf O O O O O O Hf O Hf Hf O Hf O Hf O O O O O Hf Hf Hf O O Hf O Hf O O O O Hf Hf O O O Hf O O O Hf O O Hf O O O Hf O O O O O O Hf O Hf O O O Hf O O Hf O O Hf O O O Ag O B O Ag Ag Ag Ag B O O Ag", "tags": "11101001101000111110100100000011100101010110010010110101001111001000111022211212212212111122111211121212112121212212112221222121211121221212122111111111111111", "positions_angstrom": [[2.834, 5.607, 10.099], [3.854, 1.264, 14.683], [4.359, 0.648, 10.051], [3.048, 6.274, 8.714], [5.9, 8.963, 10.058], [3.704, 4.766, 6.249], [3.866, 1.414, 7.76], [2.538, 1.218, 13.736], [4.336, 5.067, 12.182], [5.513, 8.206, 5.634], [6.92, 5.25, 12.528], [8.765, 9.824, 6.567], [5.03, 0.634, 8.576], [2.208, 0.648, 5.81], [2.879, 1.088, 10.578], [8.946, 0.558, 12.355], [5.67, 7.586, 9.147], [10.301, 8.783, 12.54], [8.389, 1.664, 10.106], [8.962, 6.721, 6.758], [3.646, 8.453, 14.733], [8.94, 5.704, 8.038], [10.147, 10.12, 5.723], [2.25, 9.187, 15.089], [7.987, 1.631, 8.554], [7.657, 6.452, 5.788], [0.04, 3.918, 9.195], [5.44, 9.821, 7.685], [5.764, 9.775, 6.078], [8.961, 4.293, 8.834], [2.996, 1.376, 12.159], [6.578, 8.05, 11.259], [2.256, 2.424, 9.849], [3.611, 1.467, 6.159], [2.461, 5.691, 5.646], [5.519, 5.934, 12.925], [8.666, 0.412, 7.757], [9.075, 1.938, 11.528], [1.766, 6.825, 7.893], [0.84, 9.394, 9.492], [6.324, 6.992, 7.832], [7.961, 4.396, 10.093], [2.839, 5.357, 11.663], [6.371, 1.542, 8.626], [6.106, 6.777, 6.226], [9.884, 9.892, 10.12], [8.414, 3.063, 7.904], [5.112, 5.533, 5.823], [1.973, 10.277, 10.279], [1.471, 6.856, 6.284], [0.912, 7.897, 10.14], [7.949, 8.72, 11.654], [4.819, 0.511, 5.483], [2.311, 6.68, 12.397], [8.879, 8.308, 7.163], [1.96, 10.17, 13.799], [3.632, 4.993, 7.87], [3.628, 3.132, 5.837], [2.293, 10.149, 16.41], [0.132, 2.23, 11.259], [9.298, 9.644, 11.636], [5.641, 7.584, 12.517], [1.202, 9.896, 6.229], [1.726, 8.403, 5.749], [8.172, 4.699, 11.676], [1.096, 9.805, 7.833], [4.09, 7.516, 8.913], [7.354, 10.024, 5.75], [8.48, 3.221, 12.32], [1.594, 4.272, 11.629], [0.997, 3.284, 10.41], [10.402, 6.494, 6.016], [3.574, 9.546, 22.814], [8.831, 9.541, 22.826], [4.721, 0.793, 23.248], [1.867, 9.39, 18.367], [0.543, 4.675, 19.502], [-0.205, 2.541, 21.429], [10.023, 6.688, 16.295], [5.046, 6.045, 21.429], [4.717, 4.295, 23.243], [5.86, 1.817, 17.28], [3.57, 6.042, 22.813], [7.577, 2.541, 21.243], [4.157, 0.998, 16.648], [0.912, 0.793, 21.711], [5.198, 6.604, 17.04], [8.582, 7.884, 17.252], [1.042, 2.653, 17.521], [9.072, 5.732, 19.628], [-0.202, 9.542, 21.431], [7.572, 6.044, 21.242], [0.636, 0.592, 19.55], [8.658, 3.831, 19.412], [1.366, 2.217, 14.178], [0.907, 7.791, 21.707], [5.423, 7.87, 15.625], [5.629, 9.67, 18.727], [5.777, 7.827, 19.604], [2.281, 0.797, 23.187], [0.36, 7.018, 12.0], [9.974, 7.787, 23.241], [2.084, 6.129, 18.778], [4.716, 7.793, 23.244], [6.47, 6.712, 10.302], [6.138, 4.113, 19.51], [7.535, 0.793, 23.204], [5.651, 5.976, 18.803], [3.571, 2.542, 22.816], [1.012, 8.174, 15.219], [2.32, 6.039, 21.224], [7.601, 9.446, 18.202], [0.908, 4.291, 21.709], [2.326, 9.554, 21.226], [5.236, 9.599, 16.729], [5.052, 9.546, 21.434], [7.131, 2.417, 18.726], [7.394, 8.023, 15.695], [2.277, 4.294, 23.182], [8.829, 2.538, 22.826], [-0.208, 6.04, 21.426], [9.083, 7.715, 19.435], [7.532, 7.793, 23.199], [6.162, 4.293, 21.725], [9.974, 4.29, 23.244], [8.675, 1.173, 19.321], [2.324, 2.54, 21.225], [3.652, 10.493, 18.561], [2.278, 7.795, 23.176], [6.119, 0.851, 19.668], [9.308, 9.792, 19.44], [5.225, 6.041, 14.479], [8.826, 6.039, 22.825], [8.84, 2.597, 17.29], [7.531, 4.292, 23.199], [7.581, 9.55, 21.243], [-0.319, 2.527, 18.94], [9.978, 0.79, 23.246], [1.168, 7.824, 19.658], [6.166, 0.794, 21.728], [2.639, 7.703, 17.679], [5.051, 2.543, 21.435], [6.161, 7.794, 21.726], [3.314, 2.837, 17.04], [0.202, 6.307, 14.03], [-0.243, 9.289, 17.736], [9.316, 4.567, 16.448], [3.802, 5.357, 19.079], [2.101, 3.444, 17.206], [9.394, 5.743, 11.688], [3.335, 8.835, 12.251], [-0.365, 1.933, 15.559], [3.475, 5.298, 15.591], [0.827, 4.254, 14.233], [0.268, 7.04, 15.184], [1.944, 4.821, 17.086], [7.757, 6.114, 18.069], [3.758, 2.798, 19.349]]}, "run_times": ["melt and quench of 2 cells with the learned potential PET-MAD, 64 runs (158 atoms): 3,214 to 6,331 s each on 4 vCPUs (AMD EPYC, Intel Xeon).", "r²SCAN relaxation, 126 runs (158 atoms): 135 to 856 s each on 16 vCPUs (AMD EPYC, Intel Xeon).", "HSE06 single point, 4 runs (158 atoms): 378 to 540 s each on 16 vCPUs (AMD EPYC)."]}